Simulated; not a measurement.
{"formula": "K3Zn4F12", "space_group": "Im-3m", "property": "plasma frequency and Fermi velocity", "method": {"name": "r²SCAN", "program": "The DFT code and BoltzTraP2 26.3.1", "known_error": "In our tests on 28 metals, its plasma frequencies missed the measured ones by 13% in the median and were mostly too high, most of all in the magnets Fe and FeSn, at 1.7 and 2.6 times the measured."}, "notes": ["BoltzTraP2 interpolated the bands from 47 irreducible k-points. The sums over the Fermi surface are at 300 K, without spin–orbit coupling. The plasma frequency is Drude's, unscreened. All electrons are taken to have one mean free path λ, which isn't calculated. Correlations that make electrons heavier are left out."], "caution": "The crystal's structure or ground state is in some doubt; see the notes after the results.", "values": {"plasma_frequency_eV": 1.93, "rms_fermi_velocity_1e5_m_per_s": 2.46, "resistivity_times_mean_free_path_1e-16_ohm_m2": 32.8}, "structure": {"cell": {"a": 7.976}, "sites": [["K", "6b", 0, 0.5, 0.5], ["Zn", "8c", 0.25, 0.25, 0.25], ["F", "24h", 0, 0.2553, 0.2553]], "relaxed_in": "r²SCAN", "starting_structure": "a calculated one from the Alexandria database"}, "ground_state": {"method": "r²SCAN", "program": "dft", "energy_above_hull_meV_per_atom": 2, "magnetic_order": "none"}, "notes_on_the_results": {"notes": ["On their own k-mesh, these sums have 0.31 states per eV and atom at the Fermi level.", "The remaining notes are on the crystal's structure and ground state.", "By the formula's charges, its anions' p bands have holes, which r²SCAN tends to spread too far. A real crystal would probably trap those, on single anions or between two, and so have a gap."]}, "run_times": {"this_property": ["r²SCAN single point with band energies (19 atoms, 6×6×6 k-mesh, bands at 20 k-points): 13 s on 4 vCPUs (Intel Xeon).", "r²SCAN single point with band energies, 2 runs (19 atoms, 6×6×6 k-mesh): 13 s (bands at 47 k-points) and 47 s (bands at 320 k-points) on 16 vCPUs (Intel Xeon).", "BoltzTraP2, band interpolation and Boltzmann transport, 2 runs (19 atoms, 3 bands): 2 s (20 irreducible k-points) and 2 s (47 irreducible k-points) on 4 vCPUs (AMD EPYC).", "Together these used 17 vCPU-minutes."]}}